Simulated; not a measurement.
{"formula": "La2MgNiO6", "space_group": "R-3", "property": "spin–orbit splittings at the band edges", "method": {"name": "r²SCAN with spin–orbit coupling", "program": "dft", "known_error": "In our tests on 11 semiconductors with no atom heavier than tellurium, r²SCAN's split-off energies were typically 5% under the measured ones (in Carrier and Wei, arXiv:cond-mat/0403409), while its gaps are usually too narrow, and its spin splittings have had only one test against measurement (Sakano et al., arXiv:1205.3005)."}, "notes": ["The bands, and so the gap, were made self-consistent with spin–orbit coupling, with no atom moved.", "The crystal has an inversion, which with time reversal keeps every level twofold, so no band's spins are split.", "Coordinates of k are in the reciprocal axes of the conventional cell.", "The remaining notes are on the crystal's structure and ground state.", "In a compound of low-spin Fe, Co or Ni without moments, the gap in r²SCAN+U can be too wide as well as too narrow."], "caution": "Some of these results are doubtful; see the notes after them.", "values": {"r²SCAN_gap_without_the_coupling_eV": 1.65, "r²SCAN_gap_with_the_coupling_eV": 1.64, "valence_top_at": "Γ", "conduction_bottom_at": "zone-boundary point k = (0, 0.5, 1)", "valence_spin_splitting_meV": 0, "valence_spin_splitting_coefficient_α_eV_Å": 0, "conduction_spin_splitting_meV": 0, "conduction_spin_splitting_coefficient_α_eV_Å": 0}, "structure": {"cell": {"a": 5.476, "c": 13.177}, "sites": [["La", "6c", 0, 0, 0.2508], ["Mg", "3a", 0, 0, 0], ["Ni", "3b", 0, 0, 0.5], ["O", "18f", 0.0152, 0.4569, 0.2475]], "relaxed_in": "r²SCAN+U (U = 2.4 eV on Ni)", "starting_structure": "a calculated one from the Materials Project"}, "ground_state": {"method": "r²SCAN+U", "program": "dft", "energy_above_hull_meV_per_atom": 0, "magnetic_order": "none"}, "notes_on_the_results": {"notes": ["Without the coupling, the valence edge at Γ has three levels within 174 meV. With it, the second pair of levels there lies 145 meV lower than the first, and the third 243 meV lower. The closest fit to one threefold level has a split-off energy of 124 meV. That doesn't count as a value, since without the coupling another level lies only 197 meV beyond them, and may be among those pairs.", "Without the coupling, the conduction edge isn't a threefold level that lies clear of the other bands, so it gets no split-off energy."]}, "run_times": {"this_property": ["r²SCAN single point, 2 runs (10 atoms): 6 s (98 k-points) and 12 s (7×7×7 k-mesh) on 4 vCPUs (AMD EPYC).", "r²SCAN single point with band energies, 2 runs (10 atoms, 98 k-points): 9 s (bands at 10 k-points) and 10 s (bands at 91 k-points) on 4 vCPUs (AMD EPYC).", "r²SCAN+SOC single point with band energies (10 atoms, 98 k-points, with a search for the band edges over many further k-points): 9 s on 16 vCPUs (AMD EPYC).", "Together these used 4.9 vCPU-minutes."]}}